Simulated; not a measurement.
{"formula": "TlSmTe2", "space_group": "R-3m", "property": "band gap under pressure", "method": {"name": "r²SCAN+rVV10, from cells of slightly less and more volume with the shape and atoms relaxed, at 0 K", "program": "our DFT code", "known_error": "In our tests of r²SCAN on nine mostly stiff crystals without moments, the gap's dE/d ln V was on average 1.0 eV from the measured one and its dE/dP 7 meV per GPa, though a soft crystal's error per GPa can be many times that; none of those tests used our PAW files with 4f in the core."}, "notes": ["With 4f held in the core, the band edges are those of the other electrons, and the real crystal may have a 4f level between them.", "The slopes leave out spin–orbit coupling, which can change them.", "The remaining notes are on the crystal's structure and ground state.", "Sm is calculated as trivalent, with its 4f electrons held in the core, so their moment and levels are left out. Its PAW file is pslibrary's, regenerated with an added f projector that was set by agreement with VASP.", "Sm's empty 4f level may really lie below the conduction band, and narrow the gap.", "Without spin–orbit coupling, a narrow gap in r²SCAN+rVV10 of a compound of Sb, Te, Hg or Tl can be too wide as well as too narrow.", "With spin–orbit coupling a gap in r²SCAN+rVV10 is usually too narrow, so it needn't be nearer the real one than the gap without.", "The ground state's values with spin–orbit coupling are our DFT code's without it, plus the changes that VASP finds in r²SCAN, since our DFT code can't add it with our PAW files that hold 4f electrons in the core."], "caution": "The crystal's structure or ground state is in some doubt; see the notes after the results.", "structure": {"cell": {"a": 4.476, "c": 24.247}, "sites": [["Tl", "3a", 0, 0, 0], ["Sm", "3b", 0, 0, 0.5], ["Te", "6c", 0, 0, 0.2401]], "relaxed_in": "r²SCAN+rVV10", "starting_structure": "a calculated one from the Materials Project"}, "values": {"gap_slope_with_pressure_meV_per_GPa": -156, "gap_slope_with_log_volume_eV": 5.47, "least_direct_gap_slope_with_log_volume_eV": 3.67, "hydrostatic_bulk_modulus_GPa": 35.1}, "ground_state": {"method": "r²SCAN+rVV10", "program": "our DFT code", "energy_above_hull_meV_per_atom": 0, "band_gap_eV": 0.69, "band_gap_with_spin_orbit_eV": 0.58, "magnetic_order_without_4f_moments": "none"}, "notes_on_the_results": {"notes": ["With 2% less and more volume (steps of 0.02 in ln V), and the shape and atoms relaxed, the pressure changes by +0.73 and −0.67 GPa, which is a bulk modulus of 35.1 GPa. Each 1% of volume changes a by 0.34% and c by 0.32%.", "The r²SCAN+rVV10 gap changes by −112 meV when squeezed and by +107 meV when stretched, so dE/d ln V is 5.47 eV and dE/dP is −155.9 meV per GPa.", "The least direct gap changes by −76 meV when squeezed and by +71 meV when stretched, so its dE/d ln V is 3.67 eV and its dE/dP is −104.6 meV per GPa.", "The remaining notes are on the crystal's structure and ground state.", "The ground state's band edges weren't searched for again with spin–orbit coupling, so its gap with that may be too wide."]}, "run_times": {"this_property": ["Our DFT code, r²SCAN+rVV10 relaxation in a fixed cell, 5 runs (4 atoms, 338 k-points): from 11 s (1 step) to 23 s (3 steps) on 4 vCPUs (AMD EPYC), summing to 82 s.", "Our DFT code, r²SCAN+rVV10 single point with band energies, 3 runs (4 atoms, 196 k-points, bands at 40 k-points): 10 to 12 s each on 4 vCPUs (AMD EPYC), summing to 33 s.", "Together these used 7.7 vCPU-minutes."]}}